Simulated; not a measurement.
{"formula": "K2Mg2AsP", "space_group": "P4mm", "property": "point defect", "of": {"defect": "As on P's site"}, "method": {"name": "HSE06 supercell at one k-point, with the atoms held where r²SCAN+rVV10 left them after a search in PBEsol, and corrected for its size", "program": "VASP 6.6.1, with our DFT code for the band gap and the permittivities, and pydefect 0.10.1 for the correction"}, "notes": ["Charges from +2 to −2 were calculated, in a supercell of 48 atoms whose images lie 11.8 Å apart. There, at one mean-value k-point, away from Γ, VASP relaxed 16 defect structures with PBEsol, and then, with r²SCAN+rVV10, the best at each charge that the defect held. A relaxation stops, often at its first step in the second functional, once it is predicted to gain under 4 meV more in the first or 8 meV in the second, and that gain is counted. One that runs out of steps may have up to 50 meV left. The size correction (after Kumagai and Oba) uses a static permittivity of 8.2 to 11.2 by axis.", "VASP then ran HSE06 on one of the defect's structures and on the perfect cell, with the atoms held. Those are the states that were stable in r²SCAN or might become so, and the hybrid hasn't tested any other charge. The valence-band top is the perfect cell's highest level, moved by r²SCAN's step from its k-point to the true top, and the gap of 2.3 eV is HSE06's by our DFT code.", "An electron that might trap itself beside it wasn't sought. Only the nearest neighbours are listed, so longer bonds may be left out.", "The remaining notes are on the crystal's structure and ground state.", "The gap in r²SCAN+rVV10 is typically 20 to 30% too narrow, by our tests."], "values": {"host_band_gap_eV": 2.27, "stable_charges": [0], "transition_levels": []}, "structure": {"cell": {"a": 4.481, "c": 7.607}, "sites": [["K", "1a", 0, 0, 0], ["K", "1b", 0.5, 0.5, 0.2791], ["Mg", "2c", 0.5, 0, 0.645], ["As", "1a", 0, 0, 0.4495], ["P", "1b", 0.5, 0.5, 0.8278]], "relaxed_in": "r²SCAN+rVV10", "starting_structure": "a calculated one from the Open Quantum Materials Database"}, "ground_state": {"method": "r²SCAN+rVV10", "program": "our DFT code", "energy_above_hull_meV_per_atom": 2, "magnetic_order": "none"}, "notes_on_the_results": {"notes": ["The defect is neutral at every Fermi level, with no level found in the gap. No positive state was found to be stable in the gap. No negative state was found to be stable in the gap.", "Counting from the valence-band top, the study from r²SCAN+rVV10's energies, in the same gap, has no level in the gap.", "At a charge of 0, it has 4 Mg at 2.70 Å and 5 K at 3.39 to 3.43 Å, where P had 4 Mg at 2.64 Å and 5 K at 3.43 Å."], "on_the_method": {"known_error": "This sort of defect wasn't checked systematically, but donors' levels deeper than 0.1 eV were 0.3 eV from measured ones on average, and anion vacancies' 0.5 eV."}}, "run_times": {"this_property": ["Our DFT code, r²SCAN single point, 2 runs (6 atoms): 7 s (75 k-points) and 12 s (294 k-points) on 4 vCPUs (Intel Xeon).", "Our DFT code, r²SCAN single point with band energies, 3 runs (6 atoms): from 5 s (128 k-points, bands at 4 k-points) to 18 s (75 k-points, bands at 64 k-points) on 4 vCPUs, summing to 29 s.", "Our DFT code, HSE06 single point with band energies (6 atoms, 75 k-points, bands at 2 k-points): 14 s on 16 vCPUs (AMD EPYC).", "Our DFT code, r²SCAN DFPT Γ-point phonons, permittivity and Born charges with their ground state (6 atoms, 100 k-points, further k-points of its own for the field's response): 39 s on 4 vCPUs (AMD EPYC).", "pydefect, finite-size charge corrections, 16 runs: 2 to 3 s each on 4 vCPUs (AMD EPYC), summing to 37 s.", "Its runs, timed or not, include those on the perfect crystal, and the semilocal search for the defect's structures."]}}